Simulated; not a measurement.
{"title": "AsH₃(g) → AsH₂* + H*, at two bonded surface atoms (bare Ga and bare N) on GaN(11-20)", "sort": "dissociative adsorption", "process": "epitaxy on GaN from the vapour, or its doping, pretreatment or contamination", "equation": "AsH₃(g) → AsH₂* + H*", "surface": "GaN(11-20): the unreconstructed a-plane. It is clean. The site is two bonded surface atoms (Ga and N), which are bare. In the equation, * marks a group on the surface.", "molecules": ["arsine"], "series": [{"series": "dissociative adsorption, as the reaction changes (crystal: GaN; face: (11-20); cover of the other sites: none; at two bonded surface atoms (bare Ga and bare N))", "what_changes": "the reaction", "here": "AsH₃(g) → AsH₂* + H*"}, {"series": "dissociative adsorption, as the face changes (reaction: AsH₃(g) → AsH₂* + H*; crystal: GaN; cover of the other sites: none)", "what_changes": "the face", "here": "(11-20), at two bonded surface atoms (bare Ga and bare N)"}, {"series": "dissociative adsorption, as the crystal changes (reaction: AsH₃(g) → AsH₂* + H*; face: (11-20); cover of the other sites: none; site: two bonded surface atoms)", "what_changes": "the crystal", "here": "GaN, at two bonded surface atoms (bare Ga and bare N)"}], "method": {"slab": "The slab has 5 atomic layers, and was built at the bulk's r²SCAN+rVV10 lattice constants. Its lowest layer is held, as is the underside's ending of H. The top's reconstruction and cover were chosen, and weren't tested against others. For this record DFT relaxed all but the 32 held atoms of the slab's 96 (Ga₄₀N₄₀H₁₆), in a periodic cell of 11.01 by 10.35 Å at 90° (1.14 nm²) that is 25 Å high. Any DFT that went into making the slab beforehand, as for its lattice constants, was done in our DFT code, another plane-wave PAW code.", "dft": "Plane-wave PAW DFT in VASP 6.6.1, with a cutoff of 500 eV, a 2×2 mesh of k-points shifted from Γ by 0.5 and 0.5 of a step, Gaussian smearing of 0.02 eV and a dipole correction. Each gas is one molecule in a box, at the same cutoff. The PAW datasets are VASP's As_d, Ga_d, H_GW and N_GW_new, whose projectors are applied in real space on slabs. Structures were converged on r²SCAN+rVV10's own forces, to 0.03 eV/Å unless a doubt says otherwise, by our optimiser, in which a learned potential only chooses the next point. Each energy is then a single point from a fresh start, with its total moment held at a whole number. Where a closed shell on a slab had orbitals that polarise easily, or a narrow gap, a start with opposed moments was tried too, and a triplet if that won, if the gap was narrow or, in r²SCAN+rVV10, if one atom had filled and empty levels close together. A molecule with a small gap was tried at other total moments. Other methods began from r²SCAN+rVV10's moments, and on a slab kept an open shell's total. The lowest state is given, and that search can miss a lower one. The values in HSE06-D3(BJ), rev-vdW-DF2 and RPBE are such single points on r²SCAN+rVV10's structures, and not those methods' own minima or saddles. RPBE has no dispersion term, so can put a state that dispersion binds, as it does a large adsorbed molecule, far too high. Short launches in RPBE start each run, seed its spins, and print the charges of r²SCAN+rVV10's orbitals, which they then hold still. Their energies and forces, of which VASP can warn, aren't used.", "search": "Paths were searched with the potential PET-MAD (PET-MAD-S 1.6, learned from r²SCAN without spin), with D3(BJ) added. From 2 choices of reacting atoms it relaxed 100 poses with the bonds half made, tried to climb from 16 of them to saddles, and drove the bonds from 10 other starts, and found 6 paths, repeats included. The choices were of these sorts: AsH₂ goes to the Ga atom and H to the N atom; AsH₂ goes to the N atom and H to the Ga atom. 2 of the lowest paths were then tried in DFT. The record gives one that runs downhill from the gas if there is one, and otherwise the lowest, preferring those without side reactions. Each saddle has a negative curvature in DFT, and was followed down on both sides. A lower path, or another reaction altogether, may exist. Any barrier between the gas and the path's start wasn't searched for in DFT.", "zero_point_terms": "They are harmonic, from the vibrations of 10 atoms at and around the reacting bonds, with all the others held. Each is for r²SCAN+rVV10's own states, and needn't suit a method whose value is between others. DFT's are from central differences of 0.03 Å, which soften the turning of an X–H, so that a free H₂'s or HF's reads up to about 200i cm⁻¹. "}, "known_errors": ["This sort of step missed our check against measurements. Against 3 measured activation energies of hydrides' and HCl's sticking on Si(001) and Ge(001), with zero-point terms added and the lowest of our mechanisms for each, r²SCAN+rVV10 was off by 0.33 eV on average (98% of their mean size), and too low in each. On the same structures the error was 0.26 eV (77%) in HSE06-D3(BJ), 0.21 eV (62%) in rev-vdW-DF2, 0.19 eV (57%) in RPBE. An apparent activation energy of sticking is only a rough measure of the saddle's energy from the gas. These checks, and any counts of repeated searches, are from calculations in our DFT code, another code. On our DFT code's structures for 81 cases, VASP's barriers and energies differed from that code's by a mean 0.016 eV in r²SCAN+rVV10 (1.4% of their mean size), by 0.009 eV or less in HSE06-D3(BJ) and RPBE (under 1%), and by 0.031 eV in rev-vdW-DF2 (3%). In the 38 quickest of 64 cases that were repeated whole, r²SCAN+rVV10's values differed by a median 0.013 eV (1%). But three of those searches ended with another path or site, and had values up to fourfold, or 1.5 eV, apart.", "In 94 random steps of this kind, a second search with two to four times the tries found a path more than 0.1 eV lower, or one with no barrier, in 6, where barriers averaged 1.0 eV. Six slower ones hadn't ended, and neither search can find a mechanism that wasn't among its routes.", "In our DFT code, a finer k-mesh moved barriers and reaction energies by under 0.01 eV on average (under 1%), and by 0.17 eV at most.", "Energies are electronic ones, extrapolated to no smearing, with no zero-point, thermal or entropy terms and no spin–orbit coupling. They hold for this slab and coverage, and the slab's size wasn't varied for this case."], "doubts": ["Some of these results are doubtful; see the notes after them."], "reacting_bonds": {"site_and_mechanism": "AsH₂ goes to the Ga atom and H to the N atom", "bonds_to_form": ["As97–Ga10", "H98–N7"], "bonds_to_break": ["As97–H98"]}, "outcome": "One saddle was found on the path.", "values": [{"quantity": "barrier", "definition": "The energy of the saddle less that of the adsorbed complex. The path itself starts 0.42 eV above the latter, and no barrier between those two was calculated.", "eV": {"r²SCAN+rVV10": 1.11, "HSE06-D3(BJ)": 1.16, "rev-vdW-DF2": 1.07, "RPBE": 1.02}, "agreement": "The slab's 3 methods with dispersion span 0.09 eV, or 8% of r²SCAN+rVV10's value.", "zero_point_term_to_add_eV": {"r²SCAN+rVV10": -0.12}}, {"quantity": "saddle's energy from the gas", "definition": "The energy of the saddle less that of the reactants apart. It's negative where the saddle lies below the gas's level.", "eV": {"r²SCAN+rVV10": 0.24, "HSE06-D3(BJ)": 0.16, "rev-vdW-DF2": 0.35, "RPBE": 0.85}, "agreement": "The slab's 3 methods with dispersion agree on the sign, and span 0.19 eV, or 79% of r²SCAN+rVV10's value. RPBE, without dispersion, has the same sign as r²SCAN+rVV10.", "zero_point_term_to_add_eV": {"r²SCAN+rVV10": -0.05}}, {"quantity": "reverse barrier", "definition": "The energy of the saddle less that of the path's end.", "eV": {"r²SCAN+rVV10": 2.05, "HSE06-D3(BJ)": 2.12, "rev-vdW-DF2": 1.95, "RPBE": 1.92}, "agreement": "The slab's 3 methods with dispersion span 0.17 eV, or 8% of r²SCAN+rVV10's value.", "zero_point_term_to_add_eV": {"r²SCAN+rVV10": -0.18}}, {"quantity": "adsorption energy", "definition": "The energy of the adsorbed complex less that of the reactants apart. It's negative where the gas binds, before it reacts. Only places near the reacting sites were searched.", "eV": {"r²SCAN+rVV10": -0.87, "HSE06-D3(BJ)": -1.0, "rev-vdW-DF2": -0.72, "RPBE": -0.17}, "agreement": "The slab's 3 methods with dispersion agree on the sign, and span 0.28 eV, or 32% of r²SCAN+rVV10's value. RPBE, without dispersion, has the same sign as r²SCAN+rVV10.", "zero_point_term_to_add_eV": {"r²SCAN+rVV10": 0.07}}, {"quantity": "reaction energy", "definition": "The energy of the path's end less that of the reactants apart. It's negative where the step releases energy. The product is the minimum in which this path ends, and may not be the lowest.", "eV": {"r²SCAN+rVV10": -1.81, "HSE06-D3(BJ)": -1.96, "rev-vdW-DF2": -1.6, "RPBE": -1.07}, "agreement": "The slab's 3 methods with dispersion agree on the sign, and span 0.36 eV, or 20% of r²SCAN+rVV10's value. RPBE, without dispersion, has the same sign as r²SCAN+rVV10.", "zero_point_term_to_add_eV": {"r²SCAN+rVV10": 0.13}}, {"quantity": "reaction energy to the lowest product found", "definition": "The same equation's energy, to the lowest product of a separate search over sites and conformers, which a learned potential proposed and DFT relaxed. No path to that product was calculated. This case's series take this value. Its route or site, before it relaxed: AsH₂ goes to the Ga atom and H to the N atom. In it N7 is bonded to H98, Ga5, Ga25 and Ga10; Ga10 is bonded to N12, N24, N7 and As97; As97 is bonded to H99, H100 and Ga10; H98 is bonded to N7.", "eV": {"r²SCAN+rVV10": -1.9, "HSE06-D3(BJ)": -2.06, "rev-vdW-DF2": -1.69, "RPBE": -1.12}, "agreement": "The slab's 3 methods with dispersion agree on the sign, and span 0.37 eV, or 19% of r²SCAN+rVV10's value. RPBE, without dispersion, has the same sign as r²SCAN+rVV10."}], "rate_constants": {"about": "log₁₀ of rates in s⁻¹ over one saddle at one site, by harmonic transition-state theory. Each takes its method's energies, and r²SCAN+rVV10's quantum vibrations of the atoms that the zero-point terms cover, with those under 50 cm⁻¹ raised to that. The spread is that of the methods with dispersion. It isn't the whole error, since tunnelling, other paths, anharmonic motion and the other atoms' entropy are left out. None is given where a barrier is too low for the theory, or from a molecule that the method binds by under 3kT. They haven't been checked against measurements, and aren't rates of growth or etching.", "tables": [{"of": "From the gas over the saddle. It's for a free site and an ideal gas at 1 Torr, and holds while adsorbed molecules mostly desorb again. None is given where they would mostly fill the site.", "rates": [{"celsius": 700, "log10_per_second": {"r²SCAN+rVV10": 1.6, "HSE06-D3(BJ)": 2.0, "rev-vdW-DF2": 1.0, "RPBE": -1.6}, "spread_in_decades": 1.0}, {"celsius": 900, "log10_per_second": {"r²SCAN+rVV10": 1.9, "HSE06-D3(BJ)": 2.3, "rev-vdW-DF2": 1.4, "RPBE": -0.7}, "spread_in_decades": 0.9}, {"celsius": 1100, "log10_per_second": {"r²SCAN+rVV10": 2.2, "HSE06-D3(BJ)": 2.5, "rev-vdW-DF2": 1.8, "RPBE": -0.1}, "spread_in_decades": 0.7}]}, {"of": "From the adsorbed complex over the saddle. The molecule can desorb instead, so this doesn't rank gases by how readily they react.", "rates": [{"celsius": 700, "log10_per_second": {"r²SCAN+rVV10": 7.8, "HSE06-D3(BJ)": 7.5, "rev-vdW-DF2": 8.0, "RPBE": null}, "spread_in_decades": 0.5}, {"celsius": 900, "log10_per_second": {"r²SCAN+rVV10": 8.7, "HSE06-D3(BJ)": 8.5, "rev-vdW-DF2": 8.9, "RPBE": null}, "spread_in_decades": 0.4}, {"celsius": 1100, "log10_per_second": {"r²SCAN+rVV10": 9.3, "HSE06-D3(BJ)": 9.2, "rev-vdW-DF2": 9.5, "RPBE": null}, "spread_in_decades": 0.3}]}, {"of": "Backwards from the path's end over the saddle.", "rates": [{"celsius": 700, "log10_per_second": {"r²SCAN+rVV10": 3.3, "HSE06-D3(BJ)": 3.0, "rev-vdW-DF2": 3.8, "RPBE": 4.0}, "spread_in_decades": 0.8}, {"celsius": 900, "log10_per_second": {"r²SCAN+rVV10": 5.0, "HSE06-D3(BJ)": 4.7, "rev-vdW-DF2": 5.5, "RPBE": 5.6}, "spread_in_decades": 0.8}, {"celsius": 1100, "log10_per_second": {"r²SCAN+rVV10": 6.3, "HSE06-D3(BJ)": 6.0, "rev-vdW-DF2": 6.6, "RPBE": 6.7}, "spread_in_decades": 0.6}]}]}, "notes": ["HSE06-D3(BJ)'s exact exchange is on VASP's coarser grid (PRECFOCK = Fast). "], "states": {"about": "All of these are r²SCAN+rVV10's, unless a key names another method. An atom's number is its place in the cell, and a bonded neighbour is any atom within about 1.3 times the sum of the covalent radii, which at a saddle can be a mere contact. Energies count from the surface before the step, with any arriving gas far away. An imaginary wavenumber is from DFT's curvature along a direction that the optimiser's model gave, so its size is roughly a lower limit. Stiff vibrations are the harmonic ones above 1300 cm⁻¹, of the atoms around the reacting bonds alone. A slab's gap and edges are those of the whole thin slab at its k-points, surface states and underside included, so they aren't the material's own. Those points omit Γ, so they can overstate even the slab's gap, and serve only to compare states. Where a molecule has no bound empty level, its LUMO is a state of its box. The dipole is the whole cell's, and is positive where its positive end is on top. Bader's charges are from VASP's smooth valence density, in basins that critic2 found, and in tests lay up to 0.23 e from those of our DFT code (about 6% of Si's, and 10% of H's). ", "in_order": [{"state": "the surface before the step", "is": "a minimum", "bonded_neighbours_Å": {"N7": "Ga5 1.84, Ga10 1.86, Ga25 1.92", "Ga10": "N12 1.84, N7 1.86, N24 1.92"}, "bader_charges_e": {"N7": -1.52, "Ga10": 1.51}, "gap_eV": {"r²SCAN+rVV10": 3.08, "HSE06-D3(BJ)": 3.94}, "band_edges_from_the_vacuum_eV": {"r²SCAN+rVV10": {"highest_filled": -6.2, "lowest_empty": -3.12}, "HSE06-D3(BJ)": {"highest_filled": -6.65, "lowest_empty": -2.7}}, "dipole_e_Å": 0.04}, {"state": "the arriving gas", "is": "a molecule of AsH₃", "lengths_Å": {"As97–H98": 1.52}, "stiff_vibrations_per_cm": [2180, 2200, 2201], "bonded_neighbours_Å": {"As97": "H100 1.52, H99 1.52, H98 1.52", "H98": "As97 1.52"}, "bader_charges_e": {"As97": 0.73, "H98": -0.24}, "homo_lumo_gap_eV": {"r²SCAN+rVV10": 6.74, "HSE06-D3(BJ)": 6.83}}, {"state": "the adsorbed complex", "is": "a minimum off the path, the lowest that was found with the gas whole, which may lie at another site", "energy_eV": -0.87, "lengths_Å": {"As97–H98": 1.5, "As97–Ga9": 2.58, "As97–N7": 3.19}, "stiff_vibrations_per_cm": [2210, 2251, 2283], "bonded_neighbours_Å": {"N7": "Ga5 1.84, Ga10 1.86, Ga25 1.94", "Ga9": "N11 1.87, N8 1.89, N23 1.96, As97 2.58", "As97": "H98 1.50, H100 1.50, H99 1.51, Ga9 2.58", "H98": "As97 1.50"}, "bader_charges_e": {"N7": -1.53, "Ga9": 1.5, "As97": 0.78, "H98": -0.2, "sum over the atoms from the gas": 0.16}, "gap_eV": {"r²SCAN+rVV10": 2.98, "HSE06-D3(BJ)": 3.82}, "dipole_e_Å": 0.42, "other_bonds_since_the_reactants": "Ga9–As97 formed"}, {"state": "the path's start", "is": "a minimum", "energy_eV": -0.45, "lengths_Å": {"As97–Ga10": 3.16, "H98–N7": 3.45, "As97–H98": 1.52}}, {"state": "the saddle", "is": "a saddle", "energy_eV": 0.24, "lengths_Å": {"As97–Ga10": 2.8, "H98–N7": 1.43, "As97–H98": 1.81}, "angles_deg": {"H98–As97–Ga10": 47, "As97–H98–N7": 152}, "imaginary_wavenumber_per_cm": 1229, "stiff_vibrations_per_cm": [1932, 2168], "bonded_neighbours_Å": {"N7": "Ga5 1.86, Ga25 1.93, Ga10 1.94", "Ga10": "N12 1.85, N24 1.93, N7 1.94, As97 2.80", "As97": "H99 1.52, H100 1.57, H98 1.81, Ga10 2.80", "H98": "As97 1.81"}, "bader_charges_e": {"N7": -1.5, "Ga10": 1.54, "As97": 0.31, "H98": 0.17, "sum over the atoms from the gas": -0.03}, "gap_eV": {"r²SCAN+rVV10": 2.44, "HSE06-D3(BJ)": 3.17}, "dipole_e_Å": -0.05}, {"state": "the path's end", "is": "a minimum", "energy_eV": -1.81, "lengths_Å": {"As97–Ga10": 2.42, "H98–N7": 1.02, "As97–H98": 3.43}, "stiff_vibrations_per_cm": [2165, 2190, 3440], "bonded_neighbours_Å": {"N7": "H98 1.02, Ga5 1.90, Ga25 1.95, Ga10 2.07", "Ga10": "N12 1.89, N24 2.00, N7 2.07, As97 2.42", "As97": "H99 1.51, H100 1.52, Ga10 2.42", "H98": "N7 1.02"}, "bader_charges_e": {"N7": -1.49, "Ga10": 1.33, "As97": 0.23, "H98": 0.43, "sum over the atoms from the gas": 0.17}, "gap_eV": {"r²SCAN+rVV10": 2.45, "HSE06-D3(BJ)": 3.18}, "dipole_e_Å": -0.08}]}, "structures": {"about": "Positions in Å of the reacting groups and the atoms that hold them, with the vacuum along +z. The slab is periodic in its plane, so two bonded atoms may be printed a cell apart. The minima and saddles are r²SCAN+rVV10's.", "the path's start": "Ga5 4.76 2.74 13.46; N7 4.58 4.55 13.68; Ga10 6.28 5.31 13.55; N12 6.43 7.15 13.67; N24 7.33 4.56 12.10; Ga25 3.67 5.19 12.12; As97 7.80 4.45 16.18; H98 6.36 4.64 16.64; H99 7.36 3.50 15.06; H100 7.73 5.68 15.29", "the saddle": "Ga5 4.77 2.71 13.45; N7 4.57 4.54 13.68; Ga10 6.37 5.29 13.59; N12 6.43 7.14 13.65; N24 7.34 4.55 12.10; Ga25 3.65 5.20 12.12; As97 6.21 4.87 16.36; H98 4.97 4.80 15.04; H99 6.28 3.35 16.28; H100 7.40 4.95 15.34", "the path's end": "Ga5 4.77 2.66 13.44; N7 4.59 4.54 13.63; Ga10 6.52 5.25 13.84; N12 6.42 7.13 13.66; N24 7.31 4.56 12.13; Ga25 3.66 5.22 12.06; As97 7.16 4.43 16.03; H98 4.11 4.80 14.49; H99 8.22 3.48 15.51; H100 8.16 5.56 16.22"}, "notes_on_the_results": {"doubts": ["The path's start lies 0.42 eV above the adsorbed complex. No path up to it was converged, so a higher saddle may lie there. Or a much easier way may start from that complex."]}, "run_times": ["relaxations with the learned potential PET-MAD and D3(BJ) (96 atoms): 31 s on 8 vCPUs (Intel Xeon).", "search for the step's paths with the learned potential PET-MAD and D3(BJ) (100 atoms): 1,370 s on 16 vCPUs (AMD EPYC).", "r²SCAN+rVV10 relaxation in VASP, with the learned potential PET-MAD choosing the steps, 7 runs (96 to 100 atoms): 717 to 1,936 s each on 32 vCPUs (AMD EPYC, Intel Xeon).", "r²SCAN+rVV10 single point in VASP, after a rough start in RPBE, 10 runs (96 to 100 atoms): 453 to 869 s each on 32 vCPUs (AMD EPYC, Intel Xeon).", "r²SCAN+rVV10 relaxation of a molecule in VASP, with the learned potential PET-MAD choosing the steps (4 atoms): 108 s on 8 vCPUs (AMD EPYC).", "r²SCAN+rVV10 single point of a molecule in VASP, after a rough start in RPBE (4 atoms): 115 s on 8 vCPUs (AMD EPYC).", "r²SCAN+rVV10 search for saddles and their ends in VASP, with the learned potential PET-MAD choosing the steps (100 atoms): 6,767 s on 32 vCPUs (AMD EPYC).", "rev-vdW-DF2 single point of a molecule in VASP, after a rough start in RPBE (4 atoms): 38 s on 8 vCPUs (Intel Xeon).", "RPBE single point of a molecule in VASP, after a rough start in RPBE (4 atoms): 15 s on 8 vCPUs (Intel Xeon).", "HSE06-D3(BJ) single point of a molecule in VASP, after a rough start in RPBE (4 atoms): 21 s on 8 vCPUs (Intel Xeon).", "rev-vdW-DF2 single point in VASP, after a rough start in RPBE, 5 runs (96 to 100 atoms): 273 to 499 s each on 32 vCPUs (AMD EPYC, Intel Xeon).", "RPBE single point in VASP, after a rough start in RPBE, 5 runs (96 to 100 atoms): 197 to 280 s each on 32 vCPUs (AMD EPYC, Intel Xeon).", "HSE06-D3(BJ) single point in VASP, after a rough start in RPBE, 5 runs (96 to 100 atoms): 2,769 to 5,688 s each on 32 vCPUs (AMD EPYC, Intel Xeon).", "r²SCAN+rVV10 force constants by finite differences in VASP, 4 runs (96 to 100 atoms): 7,113 to 12,522 s each on 32 vCPUs (AMD EPYC).", "r²SCAN+rVV10 force constants by finite differences in VASP (4 atoms): 520 s on 8 vCPUs (Intel Xeon).", "search for the lowest product with the learned potential PET-MAD and D3(BJ) (100 atoms): 219 s on 16 vCPUs (Intel Xeon)."]}